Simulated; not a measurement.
{"formula": "Bi2TeSe2", "space_group": "Immm", "property": "electronic permittivity and Born charges", "method": {"name": "HSE06 perturbation theory, with the ions held, on the structure from r²SCAN+rVV10", "program": "dft", "known_error": "In our tests of HSE06 on 19 crystals without moments, the electronic permittivity was typically 2% from the measured one, and at worst 35% too low."}, "notes": ["The indices and the reflectance, at normal incidence, hold well below the gap and above the vibrations, and the polarisability is by Clausius and Mossotti's relation. A single permittivity is a mean over directions, and the single index and the reflectance follow from the mean electronic permittivity. The principal indices are listed lowest first, and the birefringence is their spread.", "Tensors have x along a and y in the plane of a and b, and a Born tensor is that of the atom at its site's listed position, with a row for each direction of the field.", "The remaining notes are on the crystal's structure and ground state.", "Without spin–orbit coupling, the gap in r²SCAN+rVV10 of a compound of Pb, Bi or Po can be far wider than the real one, as it is in PbTe and Bi₂Te₃.", "With spin–orbit coupling a gap in r²SCAN+rVV10 is usually too narrow, so it needn't be nearer the real one than the gap without."], "caution": "Some of these results are doubtful; see the notes after them.", "values": {"electronic_permittivity": 21.7, "refractive_index": 4.66, "principal_refractive_indices": [4.079, 4.806, 5.048], "birefringence": 0.969, "reflectance_below_the_gap": 0.418, "electronic_polarisability_Å3_per_formula_unit": 34.8, "electronic_permittivity_tensor": [[23.1, 0, 0], [0, 25.5, 0], [0, 0, 16.6]], "born_charges_e": [{"site": "Bi", "mean": 7.8, "tensor": [[9.05, 0, 0], [0, 8.46, 0], [0, 0, 5.9]]}, {"site": "Te", "mean": -4.77, "tensor": [[-7.54, 0, 0], [0, -0.35, 0], [0, 0, -6.42]]}, {"site": "Se", "mean": -5.42, "tensor": [[-5.28, 0, 0], [0, -8.28, 0], [0, 0, -2.69]]}]}, "structure": {"cell": {"a": 4.267, "b": 5.841, "c": 13.392}, "sites": [["Bi", "4i", 0, 0, 0.1681], ["Te", "2b", 0, 0.5, 0.5], ["Se", "4j", 0.5, 0, 0.3177]], "relaxed_in": "r²SCAN+rVV10", "starting_structure": "a calculated one from the Alexandria database"}, "ground_state": {"method": "r²SCAN+rVV10", "program": "dft", "energy_above_hull_meV_per_atom": 110, "magnetic_order": "none"}, "notes_on_the_results": {"notes": ["Those differ slightly, which adds to the error of any difference between the runs, and can by itself fail a check.", "The field's first k-mesh was too coarse, so HSE06's response is from a finer one.", "Where the gap without exact exchange is narrow or closed, as it is here, HSE06's electronic permittivity can be far off. In our test on PbS, as HSE06 relaxed it, it was 24% too low.", "Spin–orbit coupling closes the gap in r²SCAN+rVV10, so these values, which leave it out, may be far off.", "The structure's stability wasn't tested in HSE06. In r²SCAN+rVV10 a vibration at Γ is imaginary, at 29i cm⁻¹.", "The remaining notes are on the crystal's structure and ground state.", "Another structure of this formula, one from the Materials Project in space group R3m, lies 109 meV per atom below the crystal."]}, "run_times": {"this_property": ["HSE06 single point (5 atoms, 48 k-points): 15 s on 16 vCPUs (Intel Xeon).", "HSE06 DFPT permittivity and Born charges with their ground state (5 atoms, 48 k-points): 15 min on 16 vCPUs (Intel Xeon).", "HSE06 DFPT permittivity and Born charges with their ground state (5 atoms, 243 k-points, further k-points of its own for the field's response): 6.6 min on 32 vCPUs (Intel Xeon).", "Together these used 7.5 vCPU-hours."]}}